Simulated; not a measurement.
{"formula": "RbBH4", "space_group": "F-43m", "property": "a first look at the mean thermal expansion and, from orthorhombic up, each axis's", "method": {"name": "quasi-harmonic phonons in a learned potential, starting from the crystal as relaxed in r²SCAN", "program": "the learned potential PET-OMAD", "settings": {"potential": "PET-OMAD"}, "run_in": "PET-OMAD", "in_general": "The potential, not DFT, relaxes the crystal, whose phonons are calculated with it pulled and pushed. Grüneisen's relation gives the expansion, at the volume of 0 K. A potential's phonons can change erratically with strain. Which axis expands most is often wrong. The potential gives the forces and stresses. Our own scripts relax the crystal and take its compliance and force constants by finite differences, phonopy interpolates those, and the scripts sum over the modes.", "caveats": ["At room temperature it is cubic, with its BH₄ ions oriented at random. This is an ordered cubic model, in which they all have the same orientation."]}, "values": {"mean_linear_thermal_expansion_at_300_K_by_a_learned_potential_in_10⁻⁶/K": null, "mean_linear_thermal_expansion_from_300_to_1000_K_by_a_learned_potential_in_10⁻⁶/K": null, "mean_Grüneisen_parameter_at_300_K_by_a_learned_potential": null, "thermal_pressure_coefficient_at_300_K_by_a_learned_potential_in_MPa/K": null, "Reuss_bulk_modulus_at_300_K_by_a_learned_potential_in_GPa": null, "heat_capacity_at_constant_pressure_at_300_K_by_a_learned_potential_in_J/(K·mol_of_atoms)": null, "thermal_expansion_along_a_at_300_K_by_a_learned_potential_in_10⁻⁶/K": null, "thermal_expansion_along_b_at_300_K_by_a_learned_potential_in_10⁻⁶/K": null, "thermal_expansion_along_c_at_300_K_by_a_learned_potential_in_10⁻⁶/K": null}, "structure": {"cell": {"a": 6.932}, "sites": [["Rb", "4a", 0, 0, 0], ["B", "4b", 0.5, 0.5, 0.5], ["H", "16e", 0.398, 0.398, 0.398]], "relaxed_in": "r²SCAN", "starting_structure": "a calculated one from the Materials Project"}, "notes_on_the_results": {"notes": ["Thermal expansion, quasi-harmonic to first order, in the learned potential PET-OMAD, which learned PBEsol. The potential itself relaxed the crystal, to 13.38 Å³ per atom, and every value here is for that structure, which DFT didn't relax. The expansion isn't settled, since some modes change so steeply with strain that the approximation fails by 300 K, as it does near a soft mode or in a very anharmonic crystal. Taken at face value it gives a mean linear coefficient of 93.5 × 10⁻⁶/K. The numbers that follow may be far off, and aren't counted as results. The phonons are on a dense mesh, with the crystal pulled and pushed a little. It leaves out electrons, spins, defects, melting and other changes of phase, and any anharmonicity beyond the modes' shift with strain.", "At 300 K the mean linear coefficient is 93.5 × 10⁻⁶/K. The mean coefficient is 59.1 at 100 K and 85.3 at 200 K. By 400 K its mean length has changed by over 1.7%, beyond which this first-order theory isn't trusted. At face value, and if the crystal stays solid, it gives an average of 100 from 300 to 1000 K, which isn't counted as a result. The modes and the stiffness are kept as at 0 K, so a real crystal's coefficient usually rises further when hot.", "At 300 K the coefficient is the mean Grüneisen parameter, 1.78, times the heat capacity, 1.49 J/(K cm³), over three times the bulk modulus, 9.5 GPa by Reuss's bound, all at the volume that zero-point motion gives at 0 K. The first two multiply to the thermal pressure coefficient, by which the pressure rises at fixed volume: 2.66 MPa/K.", "The lowest third of the modes, at 110 cm⁻¹ on average and with 50% of their kinetic energy on Rb, have a Grüneisen parameter of 1.83, and add 61.1 × 10⁻⁶/K to the mean coefficient. For the middle third (669 cm⁻¹, 92% on H) those are 1.83 and 32.2, and for the highest (1916 cm⁻¹, 95% on H) 0.10 and 0.1.", "Zero-point motion changes the static crystal's volume by +5.11%, and warming to 300 K by a further +5.97%. That takes the bulk modulus from the static crystal's 13.2 GPa to 5.2. The heat capacity at 300 K is 12.7 J/(K·mol of atoms) at constant volume, and 14.6 at constant pressure."]}, "run_times": {"this_calculation": ["The learned potential PET-OMAD, relaxation (6 atoms): 10 s on 4 vCPUs (Intel Xeon).", "The learned potential PET-OMAD, relaxation, and quasi-harmonic phonons in supercells (6-atom unit cell): 39 s on 4 vCPUs (Intel Xeon).", "Together these used 3.3 vCPU-minutes."]}}